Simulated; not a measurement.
{"title": "HCl adding across the Zr–N back bond (to *NH) of (*N)₂(*NH)ZrF, on β-Si₃N₄(0001) with 6.0 NH₂ and 6.0 NH per nm²", "sort": "addition across a back bond", "process": "chemical etching, by neutral molecules or atoms in a vacuum, with no ions, light or solvent", "equation": "(*N)₂(*NH)ZrF + HCl(g) → (*N)₂ZrClF···*NH₂", "notation": "A star marks an atom that is bound to the rest of the solid, a dot a dangling bond, and (g) one molecule or atom in the gas.", "surface": "β-Si₃N₄(0001) with 6.0 NH₂ and 6.0 NH per nm². Zr took the place of the reacting Si atom. On the reacting Zr atom, F took the place of NH₂. The reacting atom also has a dative bond to *NH, which the step's equation leaves out.", "molecules": ["HCl, hydrogen chloride"], "series": [{"series": "A molecule breaks one of a surface atom's bonds (the proton's relay: none; the surface: β-Si₃N₄(0001) with 6.0 NH₂ and 6.0 NH per nm²; the site: 1; the bond: to *NH (a back bond); the atom's end groups: F; the atom's bonds to the solid: 3; the reacting element: Zr)", "what_changes": "the etchant", "here": "HCl"}, {"series": "A molecule breaks one of a surface atom's bonds (the etchant: HCl; the proton's relay: none; the surface: β-Si₃N₄(0001) with 6.0 NH₂ and 6.0 NH per nm²; the site: 1; the bond: to *NH (a back bond); the atom's end groups: F; the atom's bonds to the solid: 3)", "what_changes": "the reacting element", "here": "Zr"}, {"series": "A molecule breaks one of a surface atom's bonds (the etchant: HCl; the proton's relay: none; the surface: β-Si₃N₄(0001) with 6.0 NH₂ and 6.0 NH per nm²; the site: 1; the atom's end groups at first: F; the reacting element: Zr; the kind of bond: one to the solid; the earlier steps' gas: HF)", "what_changes": "the number of earlier steps on that atom", "here": "0, (*N)₂(*NH)ZrF, bond to *NH (a back bond)"}], "method": {"slab": "The slab was cut from the bulk crystal, with five atomic planes. Its lowest layers are held at the bulk's places, and their cut bonds are capped with H. Its top was annealed with the learned potential PET-MAD-S 1.6, and r²SCAN+rVV10 then chose among several forms. For this record DFT relaxed all but the 60 held atoms of the slab's 157 (ZrSi₄₄N₆₈H₄₃F), in a periodic cell of 13.16 by 13.16 Å at 120° (1.50 nm²) that is 22.5 Å high. The cell's sides and the held atoms' places were set beforehand, with our DFT code, another plane-wave PAW code.", "dft": "Plane-wave PAW DFT in VASP 6.6.1, with a cutoff of 500 eV, the Γ point alone, Gaussian smearing of 0.01 eV and a dipole correction. Each gas is one molecule in a box, at the same cutoff. The PAW datasets are VASP's Cl_h, F_GW_new, H_GW, N_GW_new, Si and Zr_sv_GW, whose projectors are applied in real space on slabs. Structures were converged on r²SCAN+rVV10's own forces, to 0.03 eV/Å unless a doubt says otherwise, by our optimiser, in which a learned potential only chooses the next point. Each energy is then a single point from a fresh start, with its total moment held at a whole number. Where a closed shell on a slab had orbitals that polarise easily, or a narrow gap, a start with opposed moments was tried too, and a triplet if that won, if the gap was narrow or, in r²SCAN+rVV10, if one atom had filled and empty levels close together. A molecule with a small gap was tried at other total moments. Other methods began from r²SCAN+rVV10's moments, and on a slab kept an open shell's total. The lowest state is given, and that search can miss a lower one. The values in HSE06-D3(BJ), rev-vdW-DF2 and RPBE are such single points on r²SCAN+rVV10's structures, and not those methods' own minima or saddles. RPBE has no dispersion term, so can put a state that dispersion binds, as it does a large adsorbed molecule, far too high. Short launches in RPBE start each run, seed its spins, and print the charges of r²SCAN+rVV10's orbitals, which they then hold still. Their energies and forces, of which VASP can warn, aren't used. HSE06's exact exchange is on VASP's coarser grid (PRECFOCK = Fast), which by an estimate puts about 1% of such cases off by 0.02 to 0.05 eV, or over 10% of a small value.", "search": "Paths were searched with the potential PET-MAD (PET-MAD-S 1.6, learned from r²SCAN without spin), with D3(BJ) added. From 1 choice of reacting atoms it relaxed 283 poses with the bonds half made, tried to climb from 1 of them to saddles, and drove the bonds from 78 other starts, and found 1 path. One of the lowest paths was then tried in DFT. A path, or another reaction altogether, may exist. Beside those counts, a second search from 21 new starts, with another learned potential, offered DFT no further path.", "zero_point_terms": "They are harmonic, from the vibrations of 12 atoms at and around the reacting bonds, with all the others held. DFT's are from central differences of 0.03 Å, which soften the turning of an X–H, so that a free H₂'s or HF's reads up to about 200i cm⁻¹. "}, "known_errors": ["Where 17 saddles from the same search were set against experiments, mostly for small molecules on silicon and metals, r²SCAN+rVV10's energy from the gas was off by 0.38 eV on average (70% of their mean size), and too low in 16. Against seven measured activation energies of eliminations from silanes, halodisilanes and germanes in the gas, r²SCAN+rVV10 with zero-point terms was off by 0.18 eV on average (8%), and missed our mark on the changes between like reactions (0.28 eV off, or about 100% of their mean size). On those molecules ωB97M-V (7%) and CCSD(T) (5%) met our marks. The highest step of one atom's removal didn't predict the measured activation energies of eight whole etches of Si and SiO₂, and missed our mark. Three of those, all by halogens or their atoms, had a stage for which no path to a stable product was found, and the other five were off by 0.8 eV on average (about 80%). These checks, and any counts of repeated searches, are from calculations in our DFT code, another code. The quickest 26 of 28 steps that were searched afresh in both codes had the same sort of outcome, though in one a search found only a part of the path. Their r²SCAN+rVV10 barriers and other energies differed by a mean 0.018 eV (under 2%), and by at most 0.05 eV but for two reaction energies (0.13 and 0.28 eV), whose searches probably found different products. The other 2 weren't compared.", "In a random 44 steps with a whole barrier, a harder search from another seed moved that by a mean 0.04 eV (3%), and lowered no highest saddle by over 0.05 eV, but in two it found only a barrier 0.3 or 0.5 eV (5 or 48%) higher. Of eight with a partial or stray path, it lowered one by 1.05 eV (75% of those barriers' mean). Of 11 with no barrier, it gave a saddle in one. ", "Energies are electronic ones, extrapolated to no smearing, with no zero-point, thermal or entropy terms and no spin–orbit coupling. They hold for this slab and coverage, and the slab's size wasn't varied for this case."], "doubts": ["The crystal's own narrow channels run straight through the slab, to its held back.", "Some of these results are doubtful; see the notes after them."], "reacting_bonds": {"mechanism_searched": "The reacting Zr atom gains Cl, and its N gains H. The learned potential found no product in which those two stay apart, so they may keep a dative bond (···).", "where_the_product's_search_began": "directly", "bonds_to_form": ["Zr85–Cl158", "N99–H159"], "bonds_to_break": ["Cl158–H159"], "bonds_free_to_break_or_stay": ["Zr85–N99"]}, "outcome": "No path for this step was found, so the barrier is unknown. The search ended thus: “It reacted in another way first.” The product is the lowest that a separate search with the potential found, relaxed by DFT.", "values": [{"quantity": "barrier", "definition": "No path was found.", "eV": null}, {"quantity": "reaction energy", "definition": "The energy of the surface after the step less that of the reactants apart. It's negative where the step releases energy.", "eV": {"r²SCAN+rVV10": -1.61, "HSE06-D3(BJ)": -1.54, "rev-vdW-DF2": -1.39, "RPBE": -0.76}, "agreement": "The slab's 3 methods with dispersion agree on the sign, and span 0.22 eV, or 14% of r²SCAN+rVV10's value. RPBE, without dispersion, has the same sign as r²SCAN+rVV10.", "zero_point_term_to_add_eV": {"r²SCAN+rVV10": 0.19}}], "states": {"about": "All of these are r²SCAN+rVV10's, unless a key names another method. An atom's number is its place in the cell, and a bonded neighbour is any atom within about 1.3 times the sum of the covalent radii, which at a saddle can be a mere contact. Energies count from the surface before the step, with any arriving gas far away. Stiff vibrations are the harmonic ones above 1300 cm⁻¹, of the atoms around the reacting bonds alone. A slab's gap and edges are those of the whole thin slab at its k-points, surface states and underside included, so they aren't the material's own. Where a molecule has no bound empty level, its LUMO is a state of its box. The dipole is the whole cell's, and is positive where its positive end is on top. Bader's charges are from VASP's smooth valence density, in basins that critic2 found, and in tests lay up to 0.23 e from those of our DFT code (about 6% of Si's, and 10% of H's). ", "in_order": [{"state": "the surface before the step", "is": "a minimum", "lengths_Å": {"Zr85–N99": 2.06}, "stiff_vibrations_per_cm": [3349, 3416], "bonded_neighbours_Å": {"Zr85": "F157 1.98, N79 2.05, N99 2.06, N94 2.06, N100 2.63", "N99": "H132 1.03, Si72 1.72, Zr85 2.06"}, "bader_charges_e": {"Zr85": 2.49, "N99": -1.78}, "gap_eV": {"r²SCAN+rVV10": 3.83, "HSE06-D3(BJ)": 4.35}, "band_edges_from_the_vacuum_eV": {"r²SCAN+rVV10": {"highest_filled": -4.56, "lowest_empty": -0.73}, "HSE06-D3(BJ)": {"highest_filled": -5.15, "lowest_empty": -0.8}}, "dipole_e_Å": 0.49, "angles_deg": {"Zr85–N99–Si72": 133}}, {"state": "the arriving gas", "is": "a molecule of HCl", "lengths_Å": {"Cl158–H159": 1.28}, "stiff_vibrations_per_cm": [2979], "bonded_neighbours_Å": {"Cl158": "H159 1.28", "H159": "Cl158 1.28"}, "bader_charges_e": {"Cl158": -0.3, "H159": 0.3}, "homo_lumo_gap_eV": {"r²SCAN+rVV10": 7.79, "HSE06-D3(BJ)": 8.3}}, {"state": "the surface after the step", "is": "a minimum", "energy_eV": -1.61, "lengths_Å": {"Zr85–Cl158": 2.57, "N99–H159": 1.02, "Cl158–H159": 2.55, "Zr85–N99": 2.34}, "stiff_vibrations_per_cm": [1608, 3182, 3366, 3434], "bonded_neighbours_Å": {"Zr85": "F157 2.00, N94 2.07, N79 2.10, N99 2.34, N100 2.59, N103 2.82, Cl158 2.57", "N99": "H159 1.02, H132 1.03, Si72 1.76, Zr85 2.34", "Cl158": "Zr85 2.57", "H159": "N99 1.02"}, "bader_charges_e": {"Zr85": 2.52, "N99": -1.72, "Cl158": -0.74, "H159": 0.49, "sum over the atoms from the gas": -0.25}, "gap_eV": {"r²SCAN+rVV10": 3.51, "HSE06-D3(BJ)": 4.51}, "band_edges_from_the_vacuum_eV": {"r²SCAN+rVV10": {"highest_filled": -5.05, "lowest_empty": -1.54}, "HSE06-D3(BJ)": {"highest_filled": -5.65, "lowest_empty": -1.15}}, "dipole_e_Å": 0.08}]}, "structures": {"about": "Positions in Å of the reacting groups and the atoms that hold them, with the vacuum along +z. The minima and saddles are r²SCAN+rVV10's. The slab is periodic in its plane, so two bonded atoms may be printed a cell apart.", "the surface before the step": "Si72 -1.14 2.41 11.59; N79 2.01 1.29 11.42; Zr85 1.80 1.90 13.36; N94 2.25 3.91 13.32; N99 -0.18 2.36 13.01; N100 4.35 2.36 12.94; N103 2.15 -0.93 12.97; H132 -0.51 3.09 13.66; F157 2.19 1.22 15.18", "the surface after the step": "Si72 -1.18 2.42 11.54; N79 1.98 1.31 11.49; Zr85 1.98 1.81 13.53; N94 2.24 3.85 13.31; N99 -0.23 2.40 13.02; N100 4.42 2.42 12.90; N103 2.13 -0.95 12.97; H132 -0.30 3.33 13.47; F157 3.32 0.93 14.72; Cl158 0.68 1.55 15.73; H159 -0.80 1.86 13.68"}, "notes_on_the_results": {"doubts": ["One of the potential's lowest adsorbed complexes reacted as DFT relaxed it, by this step or another, so there may be a way with no barrier."]}, "run_times": ["r²SCAN+rVV10 relaxation in VASP, with the learned potential PET-MAD choosing the steps (157 atoms): 1,132 s on 16 vCPUs (AMD EPYC).", "r²SCAN+rVV10 single point in VASP, after a rough start in RPBE, 4 runs (157 to 159 atoms): 292 to 337 s each on 32 vCPUs (AMD EPYC).", "search for the lowest product with the learned potential PET-MAD and D3(BJ), 2 runs (159 atoms): 645 to 729 s each on 16 vCPUs (AMD EPYC).", "search for the step's paths with the learned potential PET-MAD and D3(BJ), 2 runs (159 atoms): 15,821 to 16,354 s each on 16 vCPUs (AMD EPYC, Intel Xeon).", "starts for a second search with the learned potential PET-MAD and D3(BJ), 2 runs (159 atoms): 421 to 597 s each on 8 vCPUs (AMD EPYC).", "searches for saddles and their ends with a learned potential, and not DFT, 2 runs (159 atoms): 176 to 228 s each on one shared H100.", "r²SCAN+rVV10 relaxation in VASP, with the learned potential PET-MAD choosing the steps, 3 runs (157 to 159 atoms): 500 to 1,120 s each on 32 vCPUs (AMD EPYC, Intel Xeon).", "r²SCAN+rVV10 relaxation of a molecule in VASP, with the learned potential PET-MAD choosing the steps (2 atoms): 57 s on 8 vCPUs (AMD EPYC).", "r²SCAN+rVV10 single point of a molecule in VASP, after a rough start in RPBE (2 atoms): 91 s on 8 vCPUs (AMD EPYC).", "rev-vdW-DF2 single point of a molecule in VASP, after a rough start in RPBE (2 atoms): 48 s on 8 vCPUs (AMD EPYC).", "RPBE single point of a molecule in VASP, after a rough start in RPBE (2 atoms): 26 s on 8 vCPUs (AMD EPYC).", "HSE06-D3(BJ) single point of a molecule in VASP, after a rough start in RPBE (2 atoms): 37 s on 8 vCPUs (AMD EPYC).", "rev-vdW-DF2 single point in VASP, after a rough start in RPBE, 2 runs (157 to 159 atoms): 196 to 687 s each on 16 vCPUs (AMD EPYC, Intel Xeon).", "RPBE single point in VASP, after a rough start in RPBE, 2 runs (157 to 159 atoms): 216 to 387 s each on 16 vCPUs (AMD EPYC).", "HSE06-D3(BJ) single point in VASP, after a rough start in RPBE, 2 runs (157 to 159 atoms): 566 to 973 s each on 32 vCPUs (AMD EPYC).", "r²SCAN+rVV10 force constants by finite differences in VASP, 2 runs (157 to 159 atoms): 4,563 to 6,363 s each on 32 vCPUs (AMD EPYC, Intel Xeon).", "r²SCAN+rVV10 force constants by finite differences in VASP (2 atoms): 359 s on 8 vCPUs (AMD EPYC).", "r²SCAN+rVV10 search for saddles and their ends in VASP, with the learned potential PET-MAD choosing the steps (159 atoms): 5,558 s on 32 vCPUs (AMD EPYC)."]}